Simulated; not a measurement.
{"formula": "ErSi2", "space_group": "P6/mmm", "property": "relaxed structure and formation energy", "method": {"name": "r²SCAN", "program": "our DFT code", "known_error": "On compounds of trivalent lanthanides with 4f in the core in our tests, it missed measured volumes by 1.5% and five formation enthalpies by 0.1 eV per atom on average. Its competing phases and elements may have used one too. Put on one zero, their energies agreed within 0.13 meV per atom in nine of ten, but about one magnetic run in fifty ended in another state."}, "notes": ["A learned potential took the relaxation's first steps, and DFT finished it. No distortion of lower symmetry was looked for, except any that an order of spins or orbitals brings, so the crystal may be unstable against one.", "The hull is built from a list of measured and predicted phases of these elements, in the same method. Most of those were relaxed by a learned potential and then loosely by DFT, which in a few left the potential's cell as it was.", "The states at the Fermi level are averaged over about 0.1 eV.", "A real form can lie above another if it is made at high pressure or temperature. DFT can also misrank two forms, as r²SCAN puts rutile above anatase, and hcp Co above bcc.", "Er is calculated as trivalent, with its 4f electrons held in the core, so their moment and levels are left out. Its PAW file is pslibrary's, regenerated with an added f projector that was set by agreement with VASP."], "values": {"formation_energy_eV_per_atom": -0.515, "energy_above_hull_meV_per_atom": 110, "band_gap_eV": 0.0, "states_at_fermi_level_per_eV_per_atom": 0.6, "unenhanced_sommerfeld_coefficient_mJ_per_K2_per_mol_of_atoms": 1.42, "density_g_per_cm3": 6.69, "volume_Å3_per_atom": 18.49, "magnetic_order_without_4f_moments": "none", "dimensions_of_bonding": 3, "is_polar": false, "nearest_neighbours_Å": {"Si–Si": 2.34, "Er–Si": 3.05}, "neighbours": {"Er": "12 Si at 3.05 Å", "Si": "3 Si at 2.34 Å and 6 Er at 3.05 Å"}, "shortest_distances_of_other_pairs_Å": {"Er–Er": 3.9}, "lowest_mixture_of_other_formulas": [{"formula": "Er10Si17", "space_group": "Imm2", "share_of_atoms": 0.9, "formation_energy_eV_per_atom": -0.694, "structure_is_by_analogy": true}, {"formula": "Si", "share_of_atoms": 0.1}], "energy_above_that_mixture_meV_per_atom": 110}, "measured": ["Measured: density 7.257 g/cm³ (X-ray)."], "structure": {"cell": {"a": 4.053, "c": 3.898}, "sites": [["Er", "1a", 0, 0, 0], ["Si", "2d", "1/3", "2/3", 0.5]], "relaxed_in": "r²SCAN", "before_relaxation": {"source": "a calculated one from the Materials Project", "space_group": "P6/mmm", "cell": {"a": 4.07, "c": 3.862}, "sites": [["Er", "1a", 0, 0, 0], ["Si", "2d", "1/3", "2/3", 0.5]]}}, "notes_on_the_results": {"notes": ["The formation energy is relative to hcp Er (with weak ferromagnetic 5d moments in r²SCAN; another order or stacking of that metal may lie slightly lower) and diamond Si.", "Another structure of this formula, one from the Materials Project in space group I4_1/amd, lies 14 meV per atom below the crystal. That structure has a formation energy of −0.529 eV per atom and 18.6 Å³ per atom, and is listed with 6 atoms in its primitive cell. On its own mesh of k-points, that structure's gap is zero in r²SCAN. The Materials Project or the COD lists a sample in that space group.", "The relaxed crystal is itself among the listed phases, one from the Materials Project, and the Materials Project or the COD lists a sample in its space group.", "Formation energies here have false steps from one lanthanide to the next. The energy above the hull mostly cancels these steps. These calculations overstate the lanthanides' contraction. In our r²SCAN tests against measured cells, insulators' volumes were typically 2% too large with Pr or Nd and 1 to 2% too small with Dy to Tm, against 0.5% too large with Y, La or Lu.", "No lower state came from starting with parallel or opposed spins.", "In r²SCAN the crystal came out without moments, but a metal with much Er can have a lower state with weak 5d moments, as the element has. Its formation energy, and any height above the hull, would then be slightly too high."]}, "run_times": {"relaxation_and_ground_state": ["The learned potential PET-OMat, first guess at the structure, which DFT may not use (3 atoms): 8 s on 4 vCPUs (AMD EPYC).", "Our DFT code, r²SCAN single point, 11 runs: from 4 s (3 atoms, 6×6×6 k-mesh, spin-polarised) to 15 s (6 atoms, 500 k-points, spin-polarised, light settings) on 4 vCPUs, summing to 85 s.", "Our DFT code, r²SCAN relaxation, 2 runs (3 atoms, 6 steps): 7 s (810 k-points) and 18 s (4,352 k-points) on 4 vCPUs (Intel Xeon).", "Our DFT code, r²SCAN single point with band energies (3 atoms, 10×10×10 k-mesh, bands at 288 k-points): 8 s on 4 vCPUs (Intel Xeon).", "Together these used 8.4 vCPU-minutes."]}}